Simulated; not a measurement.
{"formula": "Hg3Te2Cl2", "space_group": "I2_13", "property": "spin–orbit splittings at the band edges", "method": {"name": "r²SCAN with spin–orbit coupling", "program": "dft", "known_error": "In our tests on 11 semiconductors with no atom heavier than tellurium, r²SCAN's split-off energies were typically 5% under the measured ones (in Carrier and Wei, arXiv:cond-mat/0403409), while its gaps are usually too narrow, and its spin splittings have had only one test against measurement (Sakano et al., arXiv:1205.3005)."}, "notes": ["The bands, and so the gap, were made self-consistent with spin–orbit coupling, with no atom moved.", "Coordinates of k are in the reciprocal axes of the conventional cell.", "The remaining notes are on the crystal's structure and ground state.", "The gap in r²SCAN+rVV10 is typically 20 to 30% too narrow, by our tests."], "values": {"r²SCAN_gap_without_the_coupling_eV": 2.12, "r²SCAN_gap_with_the_coupling_eV": 2.06, "valence_top_at": "near k = (0.5, 0.37, 0)", "conduction_bottom_at": "near k = (0.08, 0, 0)", "valence_spin_splitting_meV": 19, "valence_spin_splitting_coefficient_α_eV_Å": 0.18, "conduction_spin_splitting_meV": 19}, "measured": ["The measured band gap is 2.63 eV, an indirect gap, at an unstated temperature, by optical absorption, on a crystal, taken here to be of the form with space group I2_13 (quoted by Bokotey et al., Ukrainian Journal of Physics, 2016).", "A measured gap includes the effects of vibrations and of spin–orbit coupling, which usually narrow it, and an optical one is lower again by the exciton's binding. Where the gap is indirect, a value that isn't said to be direct or indirect may be the lowest direct gap.", "Measured: band gap 3.0 eV."], "structure": {"cell": {"a": 9.312}, "sites": [["Hg", "12b", 0.3129, 0, 0.25], ["Te", "8a", 0.2861, 0.2861, 0.2861], ["Cl", "8a", 0.0272, 0.0272, 0.0272]], "relaxed_in": "r²SCAN+rVV10", "starting_structure": "a measured one from the Crystallography Open Database"}, "ground_state": {"method": "r²SCAN+rVV10", "program": "dft", "energy_above_hull_meV_per_atom": 0, "magnetic_order": "none"}, "notes_on_the_results": {"notes": ["Without the coupling, neither edge is a threefold level that lies clear of the other bands, so no split-off energy is given.", "Spins at the valence edge: the band's two branches lie 19 meV apart. The edge lies 0.084 Å⁻¹ from N, where time reversal makes them meet, and 9.1 meV higher than the band there. Near N they part by 2αk, with a linear coefficient α of 0.18 eV Å roughly along [0 1 0] and next to nothing across it. The spins keep mostly to one axis, roughly along [3 2 0]. Their component along it makes up 100% of their squared length, with each direction of k weighted by its splitting squared. The points that are equivalent to it, or nearly, have other axes, and over them all the share is 33%. Rashba's pattern makes up 34% of the spins' squared length, with the same weights.", "Spins at the conduction edge: the band's two branches lie 19 meV apart. The edge lies 0.056 Å⁻¹ from Γ, where time reversal makes them meet, and 8.7 meV lower than the band there. At Γ the level is fourfold, or nearly, so no one linear coefficient describes it. In the directions that were tried, a step of 0.004 Å⁻¹ parts the two levels nearest the gap as an α of up to 0.17 eV Å would, which doesn't count.", "The remaining notes are on the crystal's structure and ground state.", "An estimate puts this formula's other structure higher. It rests on a stored DFT result in the DFT code's r²SCAN, shifted by a fit to the scale of the DFT code's r²SCAN+rVV10. Only the shift depends on a structure that a learned potential relaxed."]}, "run_times": {"this_property": ["r²SCAN single point, 2 runs (14 atoms): 10 s (3×3×3 k-mesh) and 11 s (5×5×5 k-mesh) on 4 vCPUs.", "r²SCAN single point with band energies, 4 runs (14 atoms, 3×3×3 k-mesh): from 20 s (bands at 33 k-points) to 49 s (bands at 38 k-points) on 4 vCPUs, summing to 2.4 min.", "r²SCAN+SOC single point with band energies (14 atoms, 3×3×3 k-mesh, with a search for the band edges over many further k-points): 64 s on 16 vCPUs (AMD EPYC).", "Together these used 28 vCPU-minutes."]}}